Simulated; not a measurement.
{"formula": "KYHP3O10", "space_group": "P-1", "property": "band gap", "method": {"name": "HSE06, without phonons or spin–orbit coupling, but for the values that name the coupling", "program": "dft"}, "notes": ["Coordinates of k are in the reciprocal axes of the conventional cell."], "values": {"band_gap_eV": 7.47, "gap_type": "indirect", "valence_top_at": "zone-boundary point k = (0, 0, 0.5)", "conduction_bottom_at": "Γ", "least_direct_gap_eV": 7.54, "least_direct_gap_at": "Γ", "band_gap_with_spin_orbit_eV": 7.47}, "structure": {"cell": {"a": 6.868, "b": 7.643, "c": 8.529, "alpha": 73.44, "beta": 73.69, "gamma": 82.37}, "sites": [["K", "2i", 0.2047, 0.2155, 0.0402], ["Y", "2i", 0.2244, 0.1279, 0.5112], ["H", "2i", 0.3152, 0.7031, 0.0763], ["P", "2i", 0.1471, 0.536, 0.6357], ["P", "2i", 0.3306, 0.7302, 0.8111], ["P", "2i", 0.3317, 0.8104, 0.3411], ["O", "2i", 0.0441, 0.3462, 0.3405], ["O", "2i", 0.1338, 0.9303, 0.3734], ["O", "2i", 0.1352, 0.334, 0.6718], ["O", "2i", 0.1942, 0.8939, 0.7557], ["O", "2i", 0.2581, 0.6456, 0.0061], ["O", "2i", 0.2825, 0.5609, 0.7514], ["O", "2i", 0.282, 0.6013, 0.4463], ["O", "2i", 0.4175, 0.8066, 0.1606], ["O", "2i", 0.4451, 0.2471, 0.2476], ["O", "2i", 0.469, 0.87, 0.4266]], "relaxed_in": "r²SCAN", "starting_structure": "a calculated one from the Materials Cloud three-dimensional crystals database, as copied in the data set Massive Atomic Diversity"}, "ground_state": {"method": "r²SCAN", "program": "dft", "energy_above_hull_meV_per_atom": 0, "band_gap_eV": 6.36, "magnetic_order": "none"}, "notes_on_the_results": {"notes": ["Spin–orbit coupling doesn't change the gap in r²SCAN on this structure, and so is taken not to change HSE06's."], "on_the_method": {"known_error": "In our tests on 19 crystals other than halides to which it gave over 6 eV, HSE06 missed the measured gap, mostly an edge of absorption, by 0.65 eV on average, and was usually too narrow."}}, "run_times": {"this_property": ["HSE06 single point with band energies (32 atoms, 12 k-points, bands at 4 k-points): 21 s on 16 vCPUs (AMD EPYC).", "r²SCAN+SOC single point with band energies (32 atoms, 24 k-points, with a search for the band edges over many further k-points): 30 s on 16 vCPUs (AMD EPYC).", "Together these used 14 vCPU-minutes.", "Of these, the runs added for a study of the band edges with spin–orbit coupling (methods run: r²SCAN+SOC) used 8.0 vCPU-minutes.", "A calculation may also rest on runs that weren't added for it."]}}